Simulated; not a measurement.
{"property": "adsorption energy beyond DFT", "adsorbate": "NH3", "adsorbate_name": "ammonia", "adsorbate_formula": "H3N", "surface": "a free monolayer of MoS₂", "series": ["Adsorption of the hydrides of C, N, O and F on a free monolayer of MoS₂, changing the element", "Adsorption of the hydrides of group 15 on a free monolayer of MoS₂, changing the element", "Adsorption of ammonia and the methylamines on a free monolayer of MoS₂, changing the number of methyl groups", "Adsorption of ammonia and the primary amines, RNH2, on a free monolayer of MoS₂, changing the group R", "Adsorption of NHx on a free monolayer of MoS₂, changing the number of H", "Adsorption of NH3 on layered materials, changing the material"], "definition": "The energy of the slab with one adsorbate, less those of the relaxed clean slab and the free adsorbate, so that a negative one means binding. It has no zero-point, thermal or spin–orbit term.", "slab": "The sheet has the bulk crystal's lattice, and one atom is held so that it can't drift. Its cell has 32 S and 16 Mo, and one adsorbate on one side, which is 0.72 per nm².", "structures": "A value beyond DFT is from single points on r²SCAN+rVV10's lattice and structures, and not at its own minimum. The structure with the adsorbate is the lowest found in which it stays whole, from poses that learned potentials proposed. No atom of it is within bonding distance of the surface, and it has no ordinary hydrogen bond.", "methods": {"RPA": "Exact exchange and the RPA's correlation on PBEsol's orbitals, with PAW, cutoffs of 570 eV for the orbitals and 200 eV for the response, and the DFT code's own corrections for that cutoff and for the mesh. It takes the whole slab, without spin, in a cell 18 Å high, with the k-point (0.5, 0.5), and the free adsorbate in a box. rSE adds renormalised single excitations.", "the functionals": "Plane-wave PAW DFT, with a dipole correction and Gaussian smearing of 0.01 eV, extrapolated to none. r²SCAN+rVV10 relaxed the slabs at a cutoff of 570 eV with a shifted 2×2 mesh. rev-vdW-DF2, RPBE-D3, HSE06-D3 and ωB97M-V are self-consistent single points on those structures, at 510 eV (570 for ωB97M-V). D3 is the dftd3 library's, with zero damping for RPBE and Becke–Johnson damping for HSE06. The free adsorbate is in a box, at Γ. The DFT code's cutoffs are the middle of a smooth edge, and its single points have its search for lower electronic states. The slab's runs have no spin, and that with the adsorbate was tested for a magnetic state."}, "known_errors": {"beyond DFT": "This sort of face and adsorbate is unchecked against measurements. In 76 adsorptions on covalent faces, mostly weak ones (with a median of 0.4 eV), correcting a cluster to CCSD(T) moved RPA+rSE by 0.03 eV (6%) on average, and the RPA alone lay 0.09 eV (17%) from the result. In tests of convergence alone, a finer mesh or a higher response cutoff moved the RPA by 0.01 eV (1%) on average.", "the functionals": "Against 9 measured energies of hydrocarbons, N₂ and CO on graphite or graphene, r²SCAN+rVV10 passed our check. It missed them by 0.01 eV on average (3% of their mean), and changes between like cases by 0.02 eV (7%). The other methods' errors in the energies were 6% in rev-vdW-DF2 and 6% in RPBE-D3. No other layered crystal was checked, so this case counts as unchecked. In 76 adsorptions of molecules on silicon and, less often, its oxide and nitride, mostly weak ones, the mean differences from our values corrected to CCSD(T) were 8% (0.05 eV) for r²SCAN+rVV10, 10% for rev-vdW-DF2, 12% for ωB97M-V, 15% for RPBE-D3 and 17% for HSE06-D3. In 70 random cases, two searches that were at least as thorough as this one differed by over 0.05 eV in five (by up to 1.2 eV, or about 50%), and in a sixth only one of them found a minimum with the molecule whole. So a lower structure is missed in a few per cent or more. In 25 cases, 1.3 to 2 times the area moved the energy by 0.02 eV on average (1%), and 0.19 at most. In 27 cases on nine crystalline faces, a slab half as thick again moved it by 0.01 eV on average (1%) and 0.08 at most, but on rutile TiO₂(110) the thickness moved it by up to 0.3 eV (12%)."}, "doubts": ["Some of these results are doubtful; see the notes after them."], "adsorption_energy_eV": {"RPA+rSE": -0.18, "RPA": -0.09, "r²SCAN+rVV10": -0.17, "rev-vdW-DF2": -0.17, "RPBE-D3": -0.15, "HSE06-D3": -0.19, "ωB97M-V": -0.18}, "agreement": "All the methods agree on the sign.", "parts_of_RPA+rSE_eV": {"without_correlation": 0.24, "RPA_correlation": -0.33, "single_excitations": -0.09}, "structure": {"about": "In Å, from the slab's nearest atom, with z along the outward normal.", "cell_ang": [[12.693, 0.0, 0.0], [-6.346, 10.992, 0.0], [0.0, 0.0, 20.0]], "adsorbate": ["N -0.01 1.83 2.75", "H 0.79 1.33 3.11", "H 0.01 2.76 3.16", "H -0.84 1.37 3.10"], "nearest_atoms_of_the_slab": ["S 0.00 0.00 0.00", "S -1.59 2.76 0.00", "S 1.59 2.76 0.00", "S -3.17 0.01 0.00", "S 3.17 0.01 0.00", "S 0.00 5.50 0.00", "Mo -1.58 0.93 -1.55", "Mo 1.58 0.93 -1.55", "Mo 0.00 3.67 -1.55", "S 1.58 -2.74 0.00"]}, "notes_on_the_results": {"doubts": ["Single excitations make 45% or more of RPA+rSE's value, and in such cases it has mostly bound more strongly than CCSD(T), by about a quarter."]}, "run_times": ["the RPA on PBEsol's orbitals, in the DFT code, 2 runs (48 to 52 atoms): 45 s each on one H200.", "the RPA on PBEsol's orbitals, for the free adsorbate, in the DFT code (4 atoms): 13 s on one H100."]}